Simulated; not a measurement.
{"formula": "HfPdSn", "space_group": "F-43m", "property": "piezoelectric response", "method": {"name": "r²SCAN, from the Berry phases and stresses of strained cells, the Born charges and the vibrations at Γ, at 0 K", "program": "dft", "known_error": "In our tests of r²SCAN on three crystals like wurtzite, d₃₃ was 2 to 20% from the measured one, and a soft crystal's coefficients, or those whose electrons' and atoms' parts largely cancel, can be much further off."}, "notes": ["The coefficients are the independent ones of one domain, in Voigt's notation, with x along a and y in the plane of a and b. e is for a held strain, and d for a free crystal.", "The values leave out spin–orbit coupling.", "The remaining notes are on the crystal's structure and ground state.", "In an intermetallic compound, boride, carbide or silicide of a transition metal, the gap in r²SCAN can be too wide as well as too narrow."], "values": {"largest_longitudinal_e_C_per_m2": 0.15, "largest_longitudinal_d_pC_per_N": 1.0, "largest_shear_d_pC_per_N": 1.7, "size_of_hydrostatic_d_pC_per_N": 0.0, "largest_longitudinal_g_mV_m_per_N": 5.3, "largest_thickness_coupling_k2_percent": 0.1, "largest_shear_thickness_coupling_k2_percent": 0.1, "largest_clamped_film_e31f_C_per_m2": 0.13, "largest_harvesting_figure_GPa": 0.1, "e_C_per_m2": {"e14": 0.13}, "d_pC_per_N": {"d14": 1.7}, "elastic_constants_GPa": {"C11": 205, "C12": 101, "C44": 74.9}}, "structure": {"cell": {"a": 6.323}, "sites": [["Hf", "4a", 0, 0, 0], ["Pd", "4c", 0.25, 0.25, 0.25], ["Sn", "4b", 0.5, 0.5, 0.5]], "relaxed_in": "r²SCAN", "starting_structure": "a measured one from the Crystallography Open Database"}, "ground_state": {"method": "r²SCAN", "program": "dft", "energy_above_hull_meV_per_atom": 0, "magnetic_order": "none"}, "notes_on_the_results": {"notes": ["The longitudinal e is largest in size along [111], at +0.15 C/m². Of that, +0.04 comes from the electrons with the atoms held, and +0.11 from the atoms' shifts, to which the vibration at 151 cm⁻¹ (51% Hf and 43% Sn, by kinetic energy) gives +0.45.", "A plate's most nearly longitudinal thickness vibration has a coupling k² of up to 0.1%, with the plate's normal along [111]. Along it, the static permittivity with the cell held is 21.3, and the stiffness against stretching is 236 GPa. A shear thickness vibration's k² is up to 0.1%, with the normal along [110].", "In a film that its substrate holds in the plane, the transverse coefficient e₃₁,f, which is the charge on its faces for a stretch in the plane, is up to 0.13 C/m² in size, with the film's normal along (x, y, z) = (0.51, 0.51, 0.70). The harvesting figure e₃₁,f²/ε is up to 0.1 GPa, with the normal along (x, y, z) = (0.51, 0.51, 0.70), where the film's relative permittivity is 21.3.", "In size, the largest longitudinal d is 1.0 pC/N, along [111]. The largest voltage coefficient g of a plate with electrodes on its faces, which is d over the free crystal's permittivity, both along its normal, is 5.3 mV m/N, along [111]. The largest shear coefficient of any cut is 1.7 pC/N in size, with the field along [001], and the shear in the plane normal to the field. The crystal isn't polar, so an equal pressure on all sides gives no polarisation."]}, "run_times": {"this_property": ["r²SCAN DFPT Γ-point phonons, permittivity and Born charges with their ground state (3 atoms, 6×6×6 k-mesh, 6×6×6 k-mesh for the field's response in a reduced basis): 62 s on 4 vCPUs (AMD EPYC).", "r²SCAN single point with Berry-phase polarisation, 3 runs (3 atoms, 8×8×8 k-mesh): 6 to 22 s each on 4 vCPUs (AMD EPYC), summing to 48 s.", "Together these used 7.3 vCPU-minutes."]}}